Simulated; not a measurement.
{"formula": "TlWH2Cl8", "space_group": "P-1", "property": "magnetic ground state among collinear orders", "method": {"name": "r²SCAN+U+rVV10 (U = 3 eV on W)", "program": "dft", "known_error": "On oxides and halides with a U in our tests, it told rightly whether a magnet has a net moment or is an antiferromagnet in 158 of 184, missed measured ordered moments by 0.3 μB on average, and gave an order to 10 of 11 that really have none. Its competing phases and elements may have used any of our builds. Put on one zero, their energies agreed within 0.13 meV per atom in nine of ten, but about one magnetic run in fifty ended in another state."}, "notes": ["The moments are spins alone, and a site's is that within a sphere whose radius is about 0.4 of its atom's shortest bond. That holds only a third to three quarters of a 4d or 5d ion's spin.", "The values with spin–orbit coupling rest on a further run, with no atom moved and the spins started along c. All the others leave it out.", "The magnetic orders were compared without spin–orbit coupling, which is strong on W, and can change which is lowest.", "A U can give moments to a compound with one d electron that really has none, as it does the metal SrVO₃, and VO₂, whose ions really pair."], "caution": "Some of these results are doubtful; see the notes after them.", "values": {"magnetic_order": "ferromagnetic", "kind_of_order_is_decided_in_this_method": false, "net_moment_μB_per_formula_unit": 1.0, "magnetisation_T": 0.042, "site_moments_μB": {"W": 0.63}, "with_spin_orbit": {"sizes_of_spin_moments_μB": {"W": 0.61}, "net_spin_moment_μB_per_formula_unit": 0.97}, "without_it_on_the_same_k_points": {"sizes_of_spin_moments_μB": {"W": 0.63}, "net_spin_moment_μB_per_formula_unit": 1.0}, "list_of_orders": [{"order": "spins opposed in all of the W–W pairs at 5.98 Å, none at 6.28 Å and none at 7.67 Å", "energy_meV_per_magnetic_atom": -1.9}, {"order": "spins opposed in all of the W–W pairs at 5.98 Å, none at 6.28 Å and all at 7.67 Å", "energy_meV_per_magnetic_atom": -1.4}, {"order": "spins opposed in all of the W–W pairs at 5.98 Å, all at 6.28 Å and none at 7.67 Å", "energy_meV_per_magnetic_atom": -1.2}, {"order": "spins opposed in all of the W–W pairs at 5.98 Å, all at 6.28 Å and all at 7.67 Å", "energy_meV_per_magnetic_atom": -0.7}, {"order": "parallel spins", "energy_meV_per_magnetic_atom": 0}]}, "structure": {"cell": {"a": 6.277, "b": 5.984, "c": 7.676, "alpha": 77, "beta": 84.39, "gamma": 79.47}, "sites": [["Tl", "1a", 0, 0, 0], ["W", "1g", 0, 0.5, 0.5], ["H", "2i", 0.4098, 0.3785, 0.1893], ["Cl", "2i", 0.2054, 0.1354, 0.5562], ["Cl", "2i", 0.3019, 0.6521, 0.3377], ["Cl", "2i", 0.1076, 0.5573, 0.7702], ["Cl", "2i", 0.4541, 0.2043, 0.107]], "relaxed_in": "r²SCAN+U+rVV10 (U = 3 eV on W)", "starting_structure": "a calculated one from the Alexandria database"}, "ground_state": {"method": "r²SCAN+U+rVV10", "program": "dft", "energy_above_hull_meV_per_atom": 13}, "notes_on_the_results": {"notes": ["A second start reached a lower form with another magnetic state, so the kind of order isn't decided.", "By their coarse meshes of k-points, the list's energies can be several meV off.", "The crystal's relaxation moved far from the starting structure.", "The crystal's strongest bonds, judged by their lengths, formed chains before its relaxation, and now form a three-dimensional network.", "Started from a learned potential's guess instead, DFT relaxes the crystal into another form, with space group P-1 and 23.08 Å³ per atom, which is 3 meV per atom lower. That form is antiferromagnetic, with moments of up to 0.63 μB within atomic spheres.", "This is the lowest state found from 13 collinear starts. The list's distances and energies, per W, are from rougher runs with fewer k-points, on the structure relaxed from parallel spins. With the two compared states relaxed and with the full k-points, the best other state lies 1.0 meV per W higher. The list leaves out further states, from −0.4 up.", "The electrons with a U may settle in several states, and this is the lowest that a search found in this cell.", "The gap in r²SCAN+U+rVV10 may be too narrow, but a U on Mo or W can also open a gap in a crystal that is really a metal."]}}